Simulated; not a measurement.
{"formula": "C12H14CuO7P2", "space_group": "C2/c", "property": "effective masses", "method": {"name": "r²SCAN+rVV10 without spin–orbit coupling or phonons, as the bare bands' conductivity masses, averaged over each edge's carriers at 300 K", "program": "The DFT code and BoltzTraP2 26.3.1"}, "notes": ["The layers lie in the bc plane.", "A carrier's mass is the harmonic mean over directions.", "The distance to the next band is the least at one k-point, among the states within 0.1 eV of the edge.", "The moments are held in their order, which a real crystal may have lost at 300 K. Another order, even of nearly the same energy, can halve or double a heavy mass.", "Values are capped at 50 mₑ. A heavier mass is only rough, and the interpolation's noise can make it far too light.", "Coordinates of k are in the reciprocal axes of the conventional cell.", "The remaining notes are on the crystal's structure and ground state.", "r²SCAN binds monovalent Cu in oxides too weakly against divalent Cu and the metal, by about 0.1 eV for each Cu atom in our test against measurement. So it makes Cu₂O unstable against CuO and Cu, though the real one is stable.", "Without a U, the gap in r²SCAN+rVV10 of a compound with moments on an open d shell can be several times too narrow.", "r²SCAN+rVV10 can choose the wrong magnetic order, or give one to a crystal that really has none."], "caution": "Some of these results are doubtful; see the notes after them.", "structure": {"cell": {"a": 31.283, "b": 5.812, "c": 7.645, "beta": 98.97}, "sites": [["Cu", "4a", 0, 0, 0], ["H", "8f", 0.0255, 0.2619, 0.2716], ["H", "8f", 0.0556, 0.3775, 0.5101], ["H", "8f", 0.1122, 0.0549, 0.1931], ["H", "8f", 0.1429, 0.4099, 0.4583], ["H", "8f", 0.189, 0.1084, 0.1661], ["H", "8f", 0.22, 0.5339, 0.9351], ["H", "8f", 0.2433, 0.1861, 0.7873], ["C", "8f", 0.1226, 0.27, 0.8288], ["C", "8f", 0.1359, 0.0727, 0.7476], ["C", "8f", 0.1531, 0.4361, 0.8962], ["C", "8f", 0.1792, 0.0433, 0.7322], ["C", "8f", 0.1965, 0.4048, 0.8816], ["C", "8f", 0.2095, 0.2094, 0.799], ["P", "8f", 0.0661, 0.3122, 0.8374], ["O", "4e", 0, 0.1578, 0.25], ["O", "8f", 0.0405, 0.2779, 0.6534], ["O", "8f", 0.0523, 0.1595, 0.9796], ["O", "8f", 0.0634, 0.4261, 0.3856]], "relaxed_in": "r²SCAN+rVV10", "starting_structure": "a measured one from the Crystallography Open Database"}, "values": {"electron_mass_mₑ": "over 50", "electron_masses_by_direction_mₑ": {"along c": 23, "along b": "over 50", "normal to the bc plane": "over 50"}, "electron_mass_within_layers_mₑ": 35, "electron_density_of_states_mass_mₑ": 11, "effective_density_of_conduction_states_at_300_K_per_cm3": 9.6e+20, "conduction_bottom_at": "zone-boundary point k = (0.5, 0.5, −0.5)", "distance_to_the_next_conduction_band_of_its_spin_eV": 2.34, "hole_mass_mₑ": 35, "hole_masses_by_direction_mₑ": {"along c": 15, "along b": "over 50", "normal to the bc plane": "over 50"}, "hole_mass_within_layers_mₑ": 24, "hole_density_of_states_mass_mₑ": 11, "effective_density_of_valence_states_at_300_K_per_cm3": 9.2e+20, "valence_top_at": "zone-boundary point k = (0.5, 0.5, 0)", "distance_to_the_next_valence_band_of_its_spin_eV": 0.59}, "ground_state": {"method": "r²SCAN+rVV10", "program": "dft", "energy_above_hull_meV_per_atom": 132, "magnetic_order": "antiferromagnetic"}, "notes_on_the_results": {"notes": ["Electrons, whose edge lies at the zone-boundary point k = (0.5, 0.5, −0.5): 22.8 mₑ along c, 75 along b and 750 normal to the bc plane, with a harmonic mean of 51. Within the layers the mass runs from 22.8 mₑ along c to 75 along b, with a harmonic mean of 35.0, or 31.4 with the heavier counted as 50. Their density-of-states mass, with all bands and valleys, is 11.4 mₑ. At the edge's own wavevector, the next band of its spin lies 2.42 eV higher. Among the states within 0.1 eV of the edge, that vertical distance falls to about 2.34 eV.", "Holes, whose edge lies at the zone-boundary point k = (0.5, 0.5, 0): 15.4 mₑ along c, 50 along b and 2100 normal to the bc plane, with a harmonic mean of 35.2. Within the layers the mass runs from 15.4 mₑ along c to 50 along b, with a harmonic mean of 23.6. Their density-of-states mass, with all bands and valleys, is 11.1 mₑ. At the edge's own wavevector, the next band of its spin lies 0.65 eV lower. Among the states within 0.1 eV of the edge, that vertical distance falls to about 0.59 eV.", "HSE06 puts the valence top at zone-boundary point k = (1, 0, 0), so the holes' masses may differ from these.", "The gap of these bands, 1.35 eV, is well under HSE06's, 3.75, but HSE06 can overstate the gaps of such compounds, so either may be the nearer.", "The remaining notes are on the crystal's structure and ground state.", "Its volume ends 6% smaller than in the measured structure from which it began. The calculation leaves out thermal and zero-point expansion."], "on_the_method": {"known_error": "We have no test on magnets or on bands as narrow as its electrons' and holes', whose masses depend strongly on the functional, and whose real carriers often hop as small polarons."}}, "run_times": {"this_property": ["r²SCAN+rVV10 single point with band energies, 4 runs (72 atoms, 64 k-points, spin-polarised): from 56 s (bands at 41 k-points) to 5.8 min (bands at 320 k-points) on 16 vCPUs (AMD EPYC), summing to 13 min.", "BoltzTraP2, band interpolation and Boltzmann transport (72 atoms, 4 bands, 68 irreducible k-points): 2 s on 4 vCPUs (Intel Xeon).", "Together these used 3.6 vCPU-hours."]}}